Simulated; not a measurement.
{"material": "CuPd(110) on MoB₂(10−14) (rhombohedral MoB₂ structure)", "family": "metal films on borides", "design": {"metal": "CuPd(110)", "substrate": "MoB2(10-14)"}, "interface": "CuPd(110) on MoB₂(10−14) (rhombohedral MoB₂ structure)", "metal_structure": "caesium chloride", "model": "A clean film on a clean face, at 0 K. It is strained to a common cell with at least six of its atoms to a layer, and never to a smaller one or a multiple of that, even where the two lattices match, so it usually meets the face at many different sites. The work of adhesion is the work to part them, or twice the metal's surface energy if that is less. The contact angle follows from it by the Young–Dupré equation.", "method": "r²SCAN+rVV10 with PAW at 450 eV, in the DFT code. The learned potential PET-MAD searched for the face's reconstruction and the film's placing, and DFT relaxed the lowest that it found, with the ceramic's lower half held and the film's outer layers rigid. There is no dipole correction. Each material's crystal and surface energy, and an insulator's band edges, were calculated once beforehand, and aren't among this design's timed runs.", "check_against_measurements": {"summary": "The work of adhesion was compared with published wetting, mostly read at second hand (Samsonov 1973, Passerone 2006 and 2007, and others). Nearly all is of liquid drops, whose works were divided by 0.78, the median ratio of the liquids' measured tensions to the calculated surface energies. On 18 pairs, changes were 1.21 J/m² off, against 1.36 for predicting none. All 18 were calculated to wet fully, though 13 were measured at over 90°, perhaps on oxidised faces. Each value is then twice the metal's surface energy, whatever the substrate. With one disputed pair, Cu on TiB₂, the method is no better than predicting no change. The height is unchecked. Those pairs are all on TiB₂, ZrB₂ and HfB₂, so the other borides are unchecked, as are films of Sb, Bi and compounds.", "properties": {"work of adhesion": {"bar": "missed, with an error in a change of 1.21 J/m² where at most 0.45 was allowed, and 55% of signs right where 80% were needed", "least_change_taken_as_resolved": "1.3 J/m²"}}}, "known_limit": "The work to part is the strained film's, while the metal's surface energy is the unstrained one. The contact angle, the cap on the work of adhesion and any interface energy therefore mix the two, and may be biased where the strain changes the film's area by over 5%, as it does in this cell. The size of that bias wasn't calculated.", "warnings": ["The film is perfectly ordered, and none of its elements is let gather at a face. Its contact angle is only formal."], "work_of_adhesion_J_per_m2": 3.46, "work_to_part_J_per_m2": 3.46, "work_to_part_before_sides_relax_J_per_m2": 3.91, "work_to_part_by_PET_MAD_J_per_m2": 2.81, "given_back_as_sides_relax_J_per_m2": {"film": 0.24, "ceramic": 0.21}, "contact_angle_degrees": 39, "metal_surface_energy_J_per_m2": 1.95, "ceramic_surface_energy_mean_of_both_faces_J_per_m2": 2.72, "first_layer_above_highest_ceramic_atom_angstrom": 1.84, "first_layer_to_nearest_ceramic_atom": {"Cu–B": {"least_angstrom": 2.1, "mean_angstrom": 2.4, "film_atoms": 8, "film_atoms_near_the_least": 6, "near_means_within_angstrom": 0.35}, "Cu–Mo": {"least_angstrom": 2.48, "mean_angstrom": 2.81, "film_atoms": 8, "film_atoms_near_the_least": 6, "near_means_within_angstrom": 0.35}, "Pd–B": {"least_angstrom": 2.11, "mean_angstrom": 2.33, "film_atoms": 8, "film_atoms_near_the_least": 6, "near_means_within_angstrom": 0.35}, "Pd–Mo": {"least_angstrom": 2.67, "mean_angstrom": 2.83, "film_atoms": 8, "film_atoms_near_the_least": 8, "near_means_within_angstrom": 0.35}}, "in_the_top_angstrom_of_a_cell_of_the_bare_face": "4 B and 2 Mo", "area_angstrom2": 93.5, "film_principal_strains": [-0.0055, -0.055], "angle_as_laid_between_film_shortest_in_plane_bond_and_face_shortest_repeat_degrees": 35.1, "k_mesh": [3, 2, 1], "crystals": ["MoB₂ is indexed in R-3m, with a = 3.010 Å, c = 20.848 Å, as DFT relaxed it. It started from the Materials Project's entry mp-2331, which PET-MAD relaxed first.", "CuPd is indexed in Pm-3m, with a = 2.966 Å, as DFT relaxed it. It started from the Crystallography Open Database's entry 9008813, which PET-MAD relaxed first."], "structure_relaxed_by_PET_MAD": {"cell_angstrom": [[-8.332, 0.0, 0.0], [-3.984, -11.226, 0.0], [0.0, 0.0, 27.359]], "elements": ["B", "B", "B", "B", "Mo", "Mo", "Mo", "Mo", "B", "B", "B", "B", "B", "B", "B", "B", "Mo", "Mo", "Mo", "Mo", "B", "B", "B", "B", "B", "B", "B", "B", "Mo", "Mo", "Mo", "Mo", "B", "B", "B", "B", "B", "B", "B", "B", "Mo", "Mo", "Mo", "Mo", "B", "B", "B", "B", "B", "B", "B", "B", "Mo", "Mo", "Mo", "Mo", "B", "B", "B", "B", "B", "B", "B", "B", "Mo", "Mo", "Mo", "Mo", "B", "B", "B", "B", "B", "B", "B", "B", "Mo", "Mo", "Mo", "Mo", "B", "B", "B", "B", "B", "B", "B", "B", "Mo", "Mo", "Mo", "Mo", "B", "B", "B", "B", "Pd", "Pd", "Pd", "Pd", "Pd", "Pd", "Pd", "Pd", "Cu", "Cu", "Cu", "Cu", "Cu", "Cu", "Cu", "Cu", "Pd", "Pd", "Pd", "Pd", "Pd", "Pd", "Pd", "Pd", "Cu", "Cu", "Cu", "Cu", "Cu", "Cu", "Cu", "Cu", "Pd", "Pd", "Pd", "Pd", "Pd", "Pd", "Pd", "Pd", "Cu", "Cu", "Cu", "Cu", "Cu", "Cu", "Cu", "Cu", "Pd", "Pd", "Pd", "Pd", "Pd", "Pd", "Pd", "Pd", "Cu", "Cu", "Cu", "Cu", "Cu", "Cu", "Cu", "Cu"], "positions_angstrom": [[-6.816, -9.094, 5.642], [-7.903, -6.287, 5.642], [-1.745, -0.674, 5.642], [-8.99, -3.481, 5.642], [-5.787, -7.082, 5.605], [-6.874, -4.276, 5.605], [-4.7, -9.889, 5.605], [-7.961, -1.469, 5.605], [-10.883, -10.67, 5.5], [-3.638, -7.864, 5.5], [-5.812, -2.251, 5.5], [-4.725, -5.057, 5.5], [-10.938, -9.078, 6.03], [-3.693, -6.271, 6.03], [-5.867, -0.658, 6.03], [-4.78, -3.465, 6.03], [-8.841, -9.879, 6.47], [-9.928, -7.073, 6.47], [-3.77, -1.46, 6.47], [-2.683, -4.266, 6.47], [-7.74, -7.838, 6.341], [-8.827, -5.031, 6.341], [-6.653, -10.644, 6.341], [-1.581, -2.225, 6.341], [-6.422, -7.328, 7.714], [-7.509, -4.522, 7.714], [-5.335, -10.135, 7.714], [-8.596, -1.716, 7.714], [-11.453, -10.891, 7.805], [-4.208, -8.085, 7.805], [-6.382, -2.472, 7.805], [-5.295, -5.278, 7.805], [-10.342, -8.847, 7.842], [-3.097, -6.041, 7.842], [-5.271, -0.428, 7.842], [-4.184, -3.234, 7.842], [-9.439, -10.111, 8.647], [-10.526, -7.305, 8.647], [-4.368, -1.692, 8.647], [-3.281, -4.498, 8.647], [-8.286, -8.051, 8.709], [-9.373, -5.244, 8.709], [-7.199, -10.857, 8.709], [-2.128, -2.438, 8.709], [-6.056, -8.801, 8.776], [-7.143, -5.994, 8.776], [-0.985, -0.382, 8.776], [-8.23, -3.188, 8.776], [-12.026, -11.113, 10.042], [-4.784, -8.304, 10.058], [-6.955, -2.7, 10.05], [-5.871, -5.503, 10.067], [-10.884, -9.052, 10.135], [-3.643, -6.25, 10.148], [-5.812, -0.645, 10.122], [-4.731, -3.448, 10.139], [-8.647, -9.806, 10.195], [-9.734, -6.996, 10.201], [-3.576, -1.39, 10.194], [-2.493, -4.196, 10.204], [-8.849, -8.272, 11.002], [-9.949, -5.466, 11.014], [-7.762, -11.078, 10.989], [-2.697, -2.661, 11.0], [-6.624, -9.025, 11.062], [-7.722, -6.209, 11.068], [-1.549, -0.606, 11.039], [-8.802, -3.408, 11.055], [-4.42, -9.783, 11.108], [-5.51, -6.975, 11.138], [-7.686, -1.363, 11.092], [-6.607, -4.171, 11.121], [-11.477, -9.28, 12.409], [-4.227, -6.484, 12.448], [-6.41, -0.869, 12.382], [-5.349, -3.675, 12.427], [-9.28, -10.068, 12.387], [-10.348, -7.256, 12.429], [-4.204, -1.622, 12.399], [-3.138, -4.426, 12.435], [-8.153, -8.016, 12.64], [-9.28, -5.202, 12.665], [-7.082, -10.833, 12.637], [-2.015, -2.386, 12.632], [-7.249, -9.3, 13.391], [-8.318, -6.466, 13.381], [-2.186, -0.849, 13.411], [-9.485, -3.661, 13.428], [-6.114, -7.25, 13.301], [-7.251, -4.382, 13.284], [-5.036, -10.043, 13.26], [-8.306, -1.583, 13.251], [-11.185, -10.796, 13.266], [-3.897, -7.985, 13.412], [-6.137, -2.316, 13.347], [-5.04, -5.167, 13.393], [-8.864, -3.138, 15.462], [-13.135, -3.227, 14.777], [-13.027, -5.922, 15.396], [-8.902, -5.882, 15.357], [-12.994, -8.649, 15.487], [-8.843, -8.618, 14.816], [-13.042, -11.542, 15.5], [-17.099, -11.517, 14.803], [-10.988, -4.468, 15.238], [-15.082, -4.555, 15.735], [-15.197, -7.284, 15.714], [-10.952, -7.302, 15.16], [-15.128, -10.031, 15.405], [-10.885, -10.166, 15.264], [-15.081, -13.015, 15.262], [-10.763, -12.928, 15.42], [-10.902, -3.098, 17.54], [-6.729, -3.035, 17.677], [-15.006, -5.914, 17.762], [-10.87, -5.905, 17.48], [-14.99, -8.775, 17.681], [-10.814, -8.707, 17.487], [-15.001, -11.54, 17.572], [-10.726, -11.495, 17.578], [-8.786, -4.526, 17.614], [-12.975, -4.43, 17.472], [-12.927, -7.304, 17.635], [-8.754, -7.35, 17.487], [-12.87, -10.135, 17.621], [-17.06, -10.088, 17.111], [-12.832, -12.904, 17.634], [-16.999, -12.955, 17.078], [-8.765, -3.099, 19.762], [-12.931, -3.099, 19.762], [-12.885, -5.906, 19.762], [-8.719, -5.906, 19.762], [-12.84, -8.712, 19.762], [-8.674, -8.712, 19.762], [-12.794, -11.519, 19.762], [-16.961, -11.519, 19.762], [-10.825, -4.502, 19.762], [-14.991, -4.502, 19.762], [-14.946, -7.309, 19.762], [-10.78, -7.309, 19.762], [-14.9, -10.115, 19.762], [-10.734, -10.115, 19.762], [-14.855, -12.922, 19.762], [-10.688, -12.922, 19.762], [-10.848, -3.099, 21.859], [-6.682, -3.099, 21.859], [-14.968, -5.906, 21.859], [-10.802, -5.906, 21.859], [-14.923, -8.712, 21.859], [-10.757, -8.712, 21.859], [-14.877, -11.519, 21.859], [-10.711, -11.519, 21.859], [-8.742, -4.502, 21.86], [-12.908, -4.502, 21.86], [-12.863, -7.309, 21.86], [-8.696, -7.309, 21.86], [-12.817, -10.115, 21.86], [-16.983, -10.115, 21.86], [-12.772, -12.922, 21.86], [-16.938, -12.922, 21.86]]}, "structure_relaxed_by_DFT": {"cell_angstrom": [[-8.332, 0.0, 0.0], [-3.984, -11.226, 0.0], [0.0, 0.0, 27.359]], "elements": ["B", "B", "B", "B", "Mo", "Mo", "Mo", "Mo", "B", "B", "B", "B", "B", "B", "B", "B", "Mo", "Mo", "Mo", "Mo", "B", "B", "B", "B", "B", "B", "B", "B", "Mo", "Mo", "Mo", "Mo", "B", "B", "B", "B", "B", "B", "B", "B", "Mo", "Mo", "Mo", "Mo", "B", "B", "B", "B", "B", "B", "B", "B", "Mo", "Mo", "Mo", "Mo", "B", "B", "B", "B", "B", "B", "B", "B", "Mo", "Mo", "Mo", "Mo", "B", "B", "B", "B", "B", "B", "B", "B", "Mo", "Mo", "Mo", "Mo", "B", "B", "B", "B", "B", "B", "B", "B", "Mo", "Mo", "Mo", "Mo", "B", "B", "B", "B", "Pd", "Pd", "Pd", "Pd", "Pd", "Pd", "Pd", "Pd", "Cu", "Cu", "Cu", "Cu", "Cu", "Cu", "Cu", "Cu", "Pd", "Pd", "Pd", "Pd", "Pd", "Pd", "Pd", "Pd", "Cu", "Cu", "Cu", "Cu", "Cu", "Cu", "Cu", "Cu", "Pd", "Pd", "Pd", "Pd", "Pd", "Pd", "Pd", "Pd", "Cu", "Cu", "Cu", "Cu", "Cu", "Cu", "Cu", "Cu", "Pd", "Pd", "Pd", "Pd", "Pd", "Pd", "Pd", "Pd", "Cu", "Cu", "Cu", "Cu", "Cu", "Cu", "Cu", "Cu"], "positions_angstrom": [[-6.816, -9.094, 5.642], [-7.903, -6.287, 5.642], [-1.745, -0.674, 5.642], [-8.99, -3.481, 5.642], [-5.787, -7.082, 5.605], [-6.874, -4.276, 5.605], [-4.7, -9.889, 5.605], [-7.961, -1.469, 5.605], [-10.883, -10.67, 5.5], [-3.638, -7.864, 5.5], [-5.812, -2.251, 5.5], [-4.725, -5.057, 5.5], [-10.938, -9.078, 6.03], [-3.693, -6.271, 6.03], [-5.867, -0.658, 6.03], [-4.78, -3.465, 6.03], [-8.841, -9.879, 6.47], [-9.928, -7.073, 6.47], [-3.77, -1.46, 6.47], [-2.683, -4.266, 6.47], [-7.74, -7.838, 6.341], [-8.827, -5.031, 6.341], [-6.653, -10.644, 6.341], [-1.581, -2.225, 6.341], [-6.422, -7.328, 7.714], [-7.509, -4.522, 7.714], [-5.335, -10.135, 7.714], [-8.596, -1.716, 7.714], [-11.453, -10.891, 7.805], [-4.208, -8.085, 7.805], [-6.382, -2.472, 7.805], [-5.295, -5.278, 7.805], [-10.342, -8.847, 7.842], [-3.097, -6.041, 7.842], [-5.271, -0.428, 7.842], [-4.184, -3.234, 7.842], [-9.439, -10.111, 8.647], [-10.526, -7.305, 8.647], [-4.368, -1.692, 8.647], [-3.281, -4.498, 8.647], [-8.286, -8.051, 8.709], [-9.373, -5.244, 8.709], [-7.199, -10.857, 8.709], [-2.128, -2.438, 8.709], [-6.056, -8.801, 8.776], [-7.143, -5.994, 8.776], [-0.985, -0.382, 8.776], [-8.23, -3.188, 8.776], [-12.052, -11.124, 10.03], [-4.808, -8.317, 10.042], [-6.987, -2.71, 10.036], [-5.895, -5.511, 10.049], [-10.888, -9.059, 10.128], [-3.643, -6.258, 10.14], [-5.818, -0.645, 10.114], [-4.735, -3.451, 10.128], [-8.667, -9.815, 10.19], [-9.752, -7.007, 10.194], [-3.596, -1.397, 10.186], [-2.513, -4.206, 10.195], [-8.858, -8.278, 10.987], [-9.953, -5.471, 10.997], [-7.771, -11.082, 10.977], [-2.705, -2.667, 10.988], [-6.639, -9.036, 11.027], [-7.732, -6.218, 11.038], [-1.572, -0.616, 11.007], [-8.821, -3.423, 11.024], [-4.42, -9.789, 11.087], [-5.511, -6.98, 11.11], [-7.686, -1.37, 11.073], [-6.611, -4.171, 11.098], [-11.5, -9.294, 12.399], [-4.247, -6.505, 12.42], [-6.435, -0.875, 12.367], [-5.355, -3.685, 12.396], [-9.282, -10.074, 12.379], [-10.352, -7.256, 12.412], [-4.203, -1.62, 12.385], [-3.128, -4.432, 12.416], [-8.158, -8.026, 12.62], [-9.269, -5.207, 12.643], [-7.09, -10.834, 12.63], [-2.018, -2.391, 12.615], [-7.251, -9.302, 13.391], [-8.318, -6.473, 13.362], [-2.185, -0.851, 13.396], [-9.506, -3.675, 13.438], [-6.116, -7.266, 13.288], [-7.247, -4.388, 13.288], [-5.053, -10.038, 13.232], [-8.313, -1.603, 13.227], [-11.208, -10.816, 13.273], [-3.92, -7.995, 13.378], [-6.147, -2.342, 13.295], [-5.07, -5.181, 13.306], [-8.795, -3.132, 15.422], [-13.096, -3.154, 14.786], [-12.974, -5.867, 15.303], [-8.856, -5.867, 15.314], [-12.983, -8.599, 15.448], [-8.806, -8.604, 14.814], [-12.972, -11.505, 15.446], [-17.063, -11.478, 14.895], [-10.931, -4.422, 15.181], [-15.014, -4.534, 15.697], [-15.157, -7.243, 15.686], [-10.919, -7.285, 15.129], [-15.088, -10.0, 15.401], [-10.85, -10.093, 15.216], [-15.022, -12.974, 15.252], [-10.726, -12.898, 15.386], [-10.879, -3.082, 17.483], [-6.738, -3.013, 17.618], [-14.999, -5.884, 17.709], [-10.857, -5.877, 17.398], [-14.954, -8.735, 17.631], [-10.812, -8.678, 17.432], [-14.98, -11.514, 17.51], [-10.716, -11.466, 17.504], [-8.782, -4.502, 17.564], [-12.959, -4.408, 17.417], [-12.905, -7.261, 17.571], [-8.745, -7.332, 17.444], [-12.858, -10.114, 17.562], [-17.033, -10.038, 17.172], [-12.828, -12.874, 17.57], [-16.986, -12.945, 17.138], [-8.789, -3.077, 19.691], [-12.955, -3.077, 19.691], [-12.909, -5.884, 19.691], [-8.743, -5.884, 19.691], [-12.864, -8.69, 19.691], [-8.698, -8.69, 19.691], [-12.818, -11.496, 19.691], [-16.985, -11.496, 19.691], [-10.849, -4.48, 19.691], [-15.015, -4.48, 19.691], [-14.97, -7.287, 19.691], [-10.804, -7.287, 19.691], [-14.924, -10.093, 19.691], [-10.758, -10.093, 19.691], [-14.879, -12.9, 19.691], [-10.713, -12.9, 19.691], [-10.872, -3.077, 21.788], [-6.706, -3.077, 21.788], [-14.992, -5.884, 21.788], [-10.826, -5.884, 21.788], [-14.947, -8.69, 21.788], [-10.781, -8.69, 21.788], [-14.902, -11.496, 21.788], [-10.735, -11.496, 21.788], [-8.766, -4.48, 21.788], [-12.932, -4.48, 21.788], [-12.887, -7.287, 21.788], [-8.72, -7.287, 21.788], [-12.841, -10.093, 21.788], [-17.007, -10.093, 21.788], [-12.796, -12.9, 21.788], [-16.962, -12.9, 21.788]]}, "run_times": ["search of a film's placings with PET-MAD (160 atoms): 80 s on 16 vCPUs (Intel Xeon).", "r²SCAN+rVV10 relaxation of a slab, 5 runs (64 to 160 atoms): 28 to 789 s each on 16 vCPUs (AMD EPYC, Intel Xeon)."]}